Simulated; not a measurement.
{"formula": "ZnIn2Cl2F2", "space_group": "C2/m", "property": "orbital make-up of the electronic states", "method": {"name": "r²SCAN+rVV10, with Löwdin's projections of the states", "program": "our DFT code", "known_error": "In our tests on 61 crystals, our DFT code and VASP agreed within 0.05 eV on a centre and 1 point on a share nine times in ten, but another choice of orbitals often changes a share by 10 to 60% of itself, and typically moves a centre by 0.1 eV, or by 0.3 for an early metal's d and 0.7 for a metal's p."}, "notes": ["Our DFT code projects the states on free atoms' orbitals, made orthogonal by Löwdin's method, and our own script averages over energy, so counts and shares are approximate.", "A shell's centre is the mean energy of the middle 80% of its filled states, over all its element's atoms, and its marks are the means around their 10% and 90% points. Its count includes its share of the bonds, so a formally empty shell has one too.", "What a shell has below the lowest energy that is counted, as in the 2s bands of N, O and F, is left out, so its count can be short.", "In our tests against measurement (in arXiv:1505.05245 and arXiv:2007.11150), r²SCAN put the d states of Zn and Cd 1.6 to 3.2 eV too high.", "Energies are from the valence-band top, and states are counted down to −12 eV, or −17 for Zn 3d and In 5s. A shell may have gaps between its marks, so its centre is a mean and needn't be a level. Weight in a distant band can pull a mark far out, and the centre too.", "The shares of the highest filled and the lowest empty state are means over any states that are degenerate with them. Those within 0.3 eV can differ, since a flatter band nearby can outweigh that state.", "The rest of the states lies in shells that aren't named, such as most elements' outer s, or in no orbital, as between the atoms. Most metals' empty p shells aren't projected on, so their neighbours' counts and shares take in part of that weight.", "These states are calculated without spin–orbit coupling, which would split In 5p.", "The remaining notes are on the crystal's structure and ground state.", "The gap of a halide in r²SCAN+rVV10 is typically 25 to 35% too narrow, by our tests."], "structure": {"cell": {"a": 12.407, "b": 3.509, "c": 8.064, "beta": 123.48}, "sites": [["Zn", "2a", 0, 0, 0], ["In", "4i", 0.1684, 0, 0.7285], ["Cl", "4i", 0.4268, 0, 0.7495], ["F", "4i", 0.1779, 0, 0.0408]], "relaxed_in": "r²SCAN+rVV10", "starting_structure": "a calculated one from the Alexandria database"}, "values": {"filled_shells": {"Zn 3d": {"electrons_per_atom": 10.0, "centre_eV": -6.56, "lower_mark_eV": -7.2, "upper_mark_eV": -4.7}, "In 5s": {"electrons_per_atom": 1.7, "centre_eV": -2.53, "lower_mark_eV": -6.6, "upper_mark_eV": -0.5}, "In 5p": {"electrons_per_atom": 0.7, "centre_eV": -3.75, "lower_mark_eV": -6.5, "upper_mark_eV": -1.1}, "Cl 3p": {"electrons_per_atom": 5.6, "centre_eV": -3.65, "lower_mark_eV": -6.1, "upper_mark_eV": -2.2}, "F 2p": {"electrons_per_atom": 5.6, "centre_eV": -5.52, "lower_mark_eV": -7.2, "upper_mark_eV": -3.4}}, "shares_within_0.3_eV_of_the_valence_band_top_percent": {"In 5s": 77, "F 2p": 10, "Cl 3p": 7, "In 5p": 5, "the rest": 1}, "shares_within_0.3_eV_of_the_conduction_band_bottom_percent": {"In 5p": 80, "Cl 3p": 5, "F 2p": 5, "In 5s": 2, "the rest": 7}, "shares_of_the_highest_filled_state_percent": {"In 5s": 78, "F 2p": 10, "Cl 3p": 9, "In 5p": 2, "the rest": 1}, "shares_of_the_lowest_empty_state_percent": {"In 5p": 83, "Cl 3p": 5, "F 2p": 4, "the rest": 7}}, "ground_state": {"method": "r²SCAN+rVV10", "program": "our DFT code", "energy_above_hull_meV_per_atom": 16, "magnetic_order": "none"}, "run_times": {"this_property": ["Our DFT code, r²SCAN+rVV10 single point with density of states (7 atoms, 8×8×8 k-mesh, 17×17×17 k-mesh for the density of states): 85 s on 16 vCPUs (Intel Xeon)."]}}